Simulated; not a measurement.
{"formula": "Mg3CdSe4", "space_group": "P-43m", "property": "relaxed structure and formation energy", "method": {"name": "r²SCAN+rVV10", "program": "dft", "known_error": "On compounds with a large volume per atom in our tests, it missed measured formation enthalpies by 0.06 eV per atom and volumes by 1.7% on average. Its competing phases and elements may have used one too. Put on one zero, their energies agreed within 0.13 meV per atom in nine of ten, but about one magnetic run in fifty ended in another state."}, "notes": ["A learned potential took the relaxation's first steps, and DFT finished it. No distortion of lower symmetry was looked for, except any that an order of spins or orbitals brings, so the crystal may be unstable against one.", "The hull is built from a list of measured and predicted phases of these elements, in the same method. Most of those were relaxed by a learned potential and then loosely by DFT, which in a few left the potential's cell as it was.", "The formation energy is relative to hcp Mg, hcp Cd and trigonal Se.", "Our list of phases has no other structure of this formula, so none was compared.", "The gap in r²SCAN+rVV10 is typically 20 to 30% too narrow, by our tests."], "structure": {"cell": {"a": 5.97}, "sites": [["Mg", "3c", 0, 0.5, 0.5], ["Cd", "1a", 0, 0, 0], ["Se", "4e", 0.2556, 0.2556, 0.2556]], "relaxed_in": "r²SCAN+rVV10", "before_relaxation": {"source": "a calculated one, made by putting other elements into a structure from the Materials Project or the Crystallography Open Database and relaxing it with the learned potential PET-OMat", "space_group": "P-43m", "cell": {"a": 6.049}, "sites": [["Mg", "3c", 0, 0.5, 0.5], ["Cd", "1a", 0, 0, 0], ["Se", "4e", 0.2558, 0.2558, 0.2558]]}}, "values": {"formation_energy_eV_per_atom": -1.267, "energy_above_hull_meV_per_atom": 19, "cohesive_energy_eV_per_atom": 3.47, "band_gap_eV": 2.6, "gap_is_direct": true, "least_direct_gap_eV": 2.6, "density_g_per_cm3": 3.91, "volume_Å3_per_atom": 26.6, "magnetic_order": "none", "dimensions_of_bonding": 3, "is_polar": false, "nearest_neighbours_Å": {"Mg–Se": 2.57, "Cd–Se": 2.64}, "neighbours": {"Mg": "4 Se at 2.57 Å [MgSe₄ tetrahedron]", "Cd": "4 Se at 2.64 Å [CdSe₄ tetrahedron]", "Se": "3 Mg at 2.57 Å and 1 Cd at 2.64 Å"}, "lowest_mixture_of_other_formulas": [{"formula": "MgSe", "space_group": "Fm-3m", "share_of_atoms": 0.75, "formation_energy_eV_per_atom": -1.473, "structure_is_from": "the Materials Project"}, {"formula": "CdSe", "space_group": "P6_3mc", "share_of_atoms": 0.25, "formation_energy_eV_per_atom": -0.726, "structure_is_from": "the Materials Project"}], "energy_above_that_mixture_meV_per_atom": 19}, "notes_on_the_results": {"notes": ["Through its 4 Se, Mg shares corners with 8 Mg (Mg–Se–Mg 111°) and 4 Cd. Through its 4 Se, Cd shares corners with 12 Mg.", "The relaxed crystal is itself among the listed phases, one built by analogy.", "No moments survive from a start with parallel spins.", "The band gap is direct, at Γ."]}, "run_times": {"relaxation_and_ground_state": ["The learned potential PET-MAD, first guess at the structure, which DFT may not use (8 atoms): 12 s on 4 vCPUs (AMD EPYC).", "r²SCAN+rVV10 single point, 2 runs (8 atoms): 7 s (256 k-points) and 8 s (54 k-points, spin-polarised) on 4 vCPUs (Intel Xeon).", "r²SCAN+rVV10 relaxation (8 atoms, 54 k-points, 5 steps): 15 s on 4 vCPUs (Intel Xeon).", "r²SCAN+rVV10 single point with band energies, 2 runs (8 atoms, 54 k-points): 4 s (bands at 2 k-points) and 15 s (bands at 19 k-points) on 4 vCPUs (Intel Xeon).", "Together these used 4.1 vCPU-minutes."]}}